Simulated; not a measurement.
{"formula": "Zr6In5Al", "space_group": "Immm", "property": "optical response and colour of a metal", "method": {"name": "r²SCAN", "program": "dft", "known_error": "In our tests on 21 metals, its reflectance near 633 nm missed the measured one by 4 percentage points in the median, but by 19 to 28 in copper, TiN and AuAl₂, and in an earlier test by 38 in VN."}, "notes": ["The spectrum is that of independent particles, without local fields or spin–orbit coupling. The free electrons' damping isn't calculated, but taken as 0.1 eV. The transitions between bands are smeared by 0.1 eV, and their lifetimes, which would smooth peaks and dips, are left out.", "A reflectance is a flat surface's at normal incidence, and the colour is that of its mirror reflection in daylight. They and ε are means over polarisations. The film is free-standing and has that mean ε, and the sunlight is AM1.5G. The sphere is far smaller than the wavelength, and a value for a range is a mean over photon energy. The dip is the lowest clear local minimum from 390 to 750 nm, and its place is only rough.", "The lowest plasmon is taken as the first energy at which ε₁ rises through zero with an ε₂ under 2, or under 5 if that zero is sharp. The strongest peak of energy loss can lie far higher. Over 8 eV ε₁ often grazes zero, so the plasmon can be many eV wide, and another zero could have counted. Its energy hasn't been tested against measurement."], "values": {"unscreened_plasma_energy_of_free_electrons_eV": 4.35, "least_unscreened_plasma_energy_over_polarisations_eV": 3.45, "polarisation_of_plasmon_and_onset": "along a", "lowest_plasmon_eV": 14.83, "interband_onset_eV": null, "reflectance_percent": {"450 nm": 46, "550 nm": 45, "633 nm": 48, "650 nm": 49}, "permittivity_at_633_nm": {"ε1": 2.6, "ε2": 17}, "dip_in_reflectance": {"wavelength_nm": 510, "reflectance_percent": 44}, "interband_ε2": {"0.5 eV": 38, "0.75 eV": 23, "1 eV": 18, "1.25 eV": 21, "1.5 eV": 20, "2 eV": 16, "3 eV": 16, "5 eV": 13}, "colour_CIELAB": {"L*": 73, "a*": 3, "b*": 0, "C*": 3}, "sunlight_absorbed_by_an_opaque_piece_percent": 47, "daylight_through_a_10_nm_film_percent": 29, "width_of_hyperbolic_range_eV": 0.0, "absorption_of_a_small_sphere_in_water_um2_per_um3": {"400 to 700 nm": 14, "700 to 1350 nm": 6.7}, "mean_interband_ε2_from_800_to_2500_nm": 23}, "structure": {"cell": {"a": 4.422, "b": 8.807, "c": 13.247}, "sites": [["Zr", "4g", 0, 0.2635, 0], ["Zr", "8l", 0, 0.2438, 0.3347], ["In", "2b", 0, 0.5, 0.5], ["In", "4i", 0, 0, 0.1627], ["In", "4j", 0.5, 0, 0.3322], ["Al", "2c", 0.5, 0.5, 0]], "relaxed_in": "r²SCAN", "starting_structure": "a calculated one from the Alexandria database"}, "ground_state": {"method": "r²SCAN", "program": "dft", "energy_above_hull_meV_per_atom": 16, "magnetic_order": "none"}, "notes_on_the_results": {"notes": ["The free electrons' plasma energy is 4.35 eV (4.8 along a, 3.4 along b and 4.7 along c). The plasmon is given for light polarised along a, where the crystal conducts best. That polarisation's ε₁ first rises through zero at 1.23 eV, but with an ε₂ of 19 that is too damped to count as a plasmon. The lowest zero that is sharp, or has little loss, is the plasmon at 14.83 eV.", "For light polarised along a, the ε₂ of the transitions between bands is already over 1 at 0.3 eV, the lowest energy that is looked at, so no onset is given. A clear window, in which it stays under 1 just above the plasmon, is looked for only where the plasmon lies under 5 eV.", "The absorption of a small sphere of it in water has no strong, clear peak between 0.5 and 5 eV, but rises to 39 μm² per μm³ by 5 eV. The sphere's plasmon needs ε₁ near −3.5 and a small ε₂.", "From 3.32 eV to 5.21 eV, ε₁ is negative for one polarisation and positive for another, and that is the widest of several such stretches. But to count as hyperbolic it has to be larger in size than ε₂ in both, and no such range is 0.05 eV wide. Within that stretch it comes nearest at 5.00 eV, where ε is −3.6 + 13i along a, 2.9 + 11i along b and −3.3 + 14i along c."]}, "run_times": {"this_property": ["r²SCAN single point with independent-particle optics (12 atoms, 288 k-points, 104 empty bands): 74 min on 4 vCPUs (AMD EPYC)."]}}